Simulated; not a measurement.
{"formula": "TlSbO2", "space_group": "C2/c", "property": "phonon spectrum", "method": {"name": "harmonic phonons by finite displacements in r²SCAN+rVV10", "program": "The DFT code for the forces and phonopy 4.13 for the dynamical matrices, with our own scripts for the force constants, their interpolation and the sums", "known_error": "In our tests of r²SCAN on insulators without moments, the highest optical frequency at Γ, without any longitudinal shift, was typically 1.3% from the measured one (91 crystals) and the entropy at 298 K 1.2% (62), with nine in ten within about 6 and 4%, but one soft polar mode was 30% too low. Those tests had phonopy's usual interpolation, and not this one, which hasn't been tested against measurement. It's least sure for the softest sound waves, which it can make too stiff or too soft, and so for the displacements, above all in layers, chains or molecules."}, "notes": ["The force constants are from frozen waves at 6 distinct wavevectors, on a superlattice that is at least 10 Å across. One further wave was calculated apart, and the interpolation doesn't use it.", "The LO–TO splitting is from Born charges and ε∞ found by perturbation theory with r²SCAN.", "The optical frequencies at Γ are without the shift of the longitudinal modes.", "The sums over the modes are given whether or not the crystal survives to each temperature, and leave out anharmonicity and thermal expansion.", "An instability between the calculated wavevectors could be missed, as could a weak one to a uniform strain.", "The Debye temperature is that of a Debye spectrum with the same mean frequency, and can lie far from the usual one, which rests on the sound waves.", "Wavevectors q are in the reciprocal axes of the conventional cell. After ≡ comes the shortest equivalent one.", "The vibrations are calculated without spin–orbit coupling, which can shift them with such heavy atoms.", "The remaining notes are on the crystal's structure and ground state.", "The gap in r²SCAN+rVV10 is typically 20 to 30% too narrow, by our tests."], "caution": "Some of these results are doubtful; see the notes after them.", "structure": {"cell": {"a": 7.326, "b": 10.269, "c": 5.414, "beta": 128.6}, "sites": [["Tl", "4e", 0, 0.1462, 0.25], ["Sb", "4e", 0, 0.5888, 0.25], ["O", "8f", 0.2154, 0.4796, 0.2247]], "relaxed_in": "r²SCAN+rVV10", "starting_structure": "a calculated one, made by putting other elements into a structure from the Materials Project or the Crystallography Open Database and relaxing it with the learned potential PET-OMat"}, "values": {"has_imaginary_modes": false, "highest_frequency_cm-1": 633, "optical_frequencies_at_gamma_cm-1": [55, 63, 65, 82, 84, 93, 96, 166, 179, 202, 218, 236, 298, 301, 399, 431, 464, 491, 547, 584, 606], "highest_longitudinal_frequency_at_gamma_cm-1": 632, "frequencies_at_zone_boundary_cm-1": {"q = (1/2, 1/2, 1/2)": [31, 38, 40, 48, 61, 66, 82, 86, 91, 100, 191, 192, 223, 226, 289, 301, 378, 392, 460, 461, 551, 562, 571, 587], "q = (1, 0, 0) ≡ (0, 1, 0)": [34, 35, 38, 45, 54, 55, 73, 81, 101, 102, 167, 171, 195, 214, 235, 303, 320, 432, 440, 463, 485, 543, 589, 633], "q = (1/2, 1/2, 0)": [34, 34, 37, 44, 55, 62, 76, 79, 108, 112, 143, 200, 216, 216, 252, 312, 327, 397, 431, 493, 506, 548, 583, 616], "q = (0, 0, 1/2)": [43, 43, 47, 47, 57, 57, 75, 75, 105, 105, 196, 196, 222, 222, 301, 301, 400, 400, 466, 466, 548, 548, 576, 576], "q = (1, 0, 1/2)": [43, 43, 48, 48, 60, 60, 76, 76, 110, 110, 195, 195, 241, 241, 303, 303, 403, 403, 467, 467, 550, 550, 572, 572]}, "dispersion_cm-1": {"(ζ, 0, 0)": {"ζ = 0": [0, 0, 0, 55, 63, 66, 82, 84, 96, 124, 166, 182, 202, 218, 236, 301, 341, 399, 431, 491, 534, 547, 584, 606], "ζ = 1/4*": [15, 17, 40, 49, 58, 60, 77, 80, 105, 120, 153, 194, 210, 217, 241, 304, 336, 397, 432, 492, 526, 547, 585, 609], "ζ = 1/2*": [32, 33, 34, 49, 57, 60, 77, 79, 108, 110, 144, 200, 215, 216, 250, 313, 328, 397, 431, 493, 509, 548, 585, 613], "ζ = 3/4*": [31, 37, 44, 46, 52, 58, 73, 84, 104, 107, 152, 189, 207, 214, 239, 317, 322, 419, 430, 482, 489, 546, 586, 623], "ζ = 1": [34, 35, 38, 45, 54, 55, 73, 81, 101, 102, 167, 171, 195, 214, 235, 303, 320, 432, 440, 463, 485, 543, 589, 633]}, "(0, ζ, 0)": {"ζ = 0": [0, 0, 0, 55, 63, 65, 82, 84, 93, 108, 166, 179, 202, 218, 236, 298, 321, 431, 436, 464, 491, 547, 584, 632], "ζ = 1/4*": [10, 11, 14, 54, 61, 64, 82, 82, 95, 107, 167, 177, 201, 217, 235, 298, 321, 431, 437, 464, 490, 547, 584, 632], "ζ = 1/2*": [20, 22, 26, 52, 56, 62, 78, 81, 98, 105, 169, 173, 198, 216, 235, 299, 321, 431, 438, 463, 488, 545, 586, 632], "ζ = 3/4*": [30, 31, 35, 49, 52, 59, 74, 81, 101, 102, 168, 171, 196, 215, 235, 302, 320, 432, 440, 463, 486, 544, 588, 633], "ζ = 1": [34, 35, 38, 45, 54, 55, 73, 81, 101, 102, 167, 171, 195, 214, 235, 303, 320, 432, 440, 463, 485, 543, 589, 633]}, "(0, 0, ζ)": {"ζ = 0": [0, 0, 0, 55, 63, 67, 82, 84, 96, 105, 166, 182, 202, 218, 236, 301, 399, 431, 464, 484, 491, 547, 584, 606], "ζ = 1/8*": [12, 18, 31, 55, 60, 68, 79, 82, 95, 105, 159, 190, 205, 230, 234, 304, 395, 425, 470, 486, 487, 550, 582, 605], "ζ = 1/4*": [24, 34, 45, 51, 55, 68, 76, 79, 95, 106, 164, 196, 209, 233, 256, 311, 389, 418, 477, 479, 494, 555, 578, 599], "ζ = 3/8*": [38, 42, 45, 49, 51, 60, 73, 80, 100, 107, 181, 206, 206, 231, 281, 311, 390, 411, 470, 471, 521, 558, 575, 588], "ζ = 1/2": [43, 43, 47, 47, 57, 57, 75, 75, 105, 105, 196, 196, 222, 222, 301, 301, 400, 400, 466, 466, 548, 548, 576, 576]}}, "density_of_states": {"bin_width_cm-1": 40, "percent_of_modes": [8, 22, 12, 1, 6, 9, 3, 5, 2, 3, 5, 5, 4, 5, 6, 2]}, "mean_frequency_cm-1": 249, "mean_frequency_by_element_cm-1": {"Tl": 61, "Sb": 163, "O": 386}, "debye_temperature_of_the_mean_frequency_K": 477, "widest_gap_cm-1": 20, "branch_groups": [{"branches": 10, "range_cm-1": [0, 123], "kinetic_energy_percent": {"Tl": 59, "Sb": 33}}, {"branches": 14, "range_cm-1": [143, 633], "kinetic_energy_percent": {"O": 80, "Sb": 19}}], "zero_point_energy_meV_per_atom": 46.3, "vibrational_free_energy_meV_per_atom": {"50 K": 45, "100 K": 40, "200 K": 20, "298 K": -10, "600 K": -139, "1000 K": -367}, "vibrational_entropy_J_per_K_mol_atoms": {"50 K": 6.5, "100 K": 13.7, "200 K": 24.5, "298 K": 32.5, "600 K": 48.4, "1000 K": 60.8}, "isochoric_heat_capacity_J_per_K_mol_atoms": {"50 K": 8.3, "100 K": 12.8, "200 K": 18.4, "298 K": 21.2, "600 K": 23.8, "1000 K": 24.5}, "isochoric_specific_heat_at_298_K_J_per_g_K": 0.237, "mean_on_site_force_constant_N_per_m": {"Tl": 56, "Sb": 306, "O": 164}, "rms_displacement_along_one_axis_at_298_K_Å": {"Tl": 0.132, "Sb": 0.115, "O": 0.131}, "rms_displacement_along_one_axis_at_0_K_Å": {"Tl": 0.041, "Sb": 0.039, "O": 0.063}, "rms_displacement_by_axis_at_298_K_Å": {"Tl": {"a": 0.13, "b": 0.135, "c": 0.134}, "Sb": {"a": 0.114, "b": 0.123, "c": 0.092}, "O": {"a": 0.114, "b": 0.168, "c": 0.098}}}, "ground_state": {"method": "r²SCAN+rVV10", "program": "dft", "energy_above_hull_meV_per_atom": 10, "magnetic_order": "none"}, "notes_on_the_results": {"notes": ["For the interpolation, each force constant, apart from the dipoles' part, which is summed by Ewald's method, is shared among its pair's periodic images, with weights that fall as the seventh power of their distance, and the shares are then adjusted to meet Born and Huang's conditions of rotational invariance and zero stress. That leaves the modes at the superlattice's own wavevectors as they were calculated.", "Calculated apart, the lowest mode is 24 cm⁻¹ at q = (0, 0, 1/5), where the interpolation gives 19.", "The zone's boundary is listed only where a wave doubles the cell. The softest mode there has 72% of its kinetic energy on Tl and 21% on Sb. O moves furthest.", "The displacements are rough, since they rest on long waves that slide layers, chains or molecules past one another.", "The dispersion's lines are in the reciprocal axes of the conventional cell, and run from Γ up to the wave that doubles the primitive cell. A point with * is interpolated, which is least sure for the lowest branches, and can make a real mode imaginary, or an imaginary one real. At ζ = 0 the longitudinal modes have their shift for that direction.", "The remaining notes are on the crystal's structure and ground state.", "The crystal lies 10 meV per atom above another structure of this formula, one from our own calculations in space group Pbcm."]}, "run_times": {"this_property": ["r²SCAN+rVV10 single point, 2 runs (8 atoms): 8 s (192 k-points) and 14 s (150 k-points) on 4 vCPUs (AMD EPYC).", "r²SCAN+rVV10 single point, 64 runs: from 4 s (8 atoms, 192 k-points) to 76 s (40 atoms, 30 k-points) on 16 vCPUs, summing to 17 min.", "r²SCAN DFPT permittivity and Born charges with their ground state (8 atoms, 90 k-points, further k-points of its own for the field's response): 8 s on 16 vCPUs (AMD EPYC).", "phonopy, phonon spectrum and thermal properties from given force constants (8 atoms): 3 s on 4 vCPUs (AMD EPYC).", "phonopy, phonon spectrum and thermal properties from given force constants (8 atoms): 15 s on 1 vCPU (Intel Xeon).", "phonopy, phonon density of states from given force constants (8 atoms): 6 s on 1 vCPU (Intel Xeon).", "phonopy, phonon dispersion from given force constants (8 atoms): 1 s on 1 vCPU (Intel Xeon).", "Together these used 4.5 vCPU-hours."]}}